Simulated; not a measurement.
{"formula": "Nb2Ru6B", "space_group": "Fm-3m", "property": "relaxed structure and formation energy", "method": {"name": "r²SCAN", "program": "dft", "known_error": "On alloys and other crystals with few anions or none in our tests, it missed measured formation enthalpies by 0.05 eV per atom and volumes by 1.5% on average. Its competing phases and elements may have used any of our builds. Put on one zero, their energies agreed within 0.13 meV per atom in nine of ten, but about one magnetic run in fifty ended in another state."}, "notes": ["A learned potential took the relaxation's first steps, and DFT finished it. No distortion of lower symmetry was looked for, except any that an order of spins or orbitals brings, so the crystal may be unstable against one.", "The hull is built from a list of measured and predicted phases of these elements, in the same method. Most of those were relaxed by a learned potential and then loosely by DFT, which in a few left the potential's cell as it was.", "In our tests the cohesive energies of 22 transition metals missed by 0.4 eV per atom on average, and a compound carries its elements' errors in proportion.", "The states at the Fermi level are averaged over about 0.1 eV.", "The formation energy is relative to bcc Nb, hcp Ru and α-rhombohedral B.", "Our list of phases has no other structure of this formula, so none was compared."], "structure": {"cell": {"a": 7.902}, "sites": [["Nb", "8c", 0.25, 0.25, 0.25], ["Ru", "24e", 0.2602, 0, 0], ["B", "4a", 0, 0, 0]], "relaxed_in": "r²SCAN", "before_relaxation": {"source": "a calculated one from the Open Quantum Materials Database", "space_group": "Fm-3m", "cell": {"a": 7.96}, "sites": [["Nb", "8c", 0.25, 0.25, 0.25], ["Ru", "24e", 0.2604, 0, 0], ["B", "4a", 0, 0, 0]]}}, "values": {"formation_energy_eV_per_atom": -0.324, "energy_above_hull_meV_per_atom": 6, "cohesive_energy_eV_per_atom": 6.64, "band_gap_eV": 0.0, "states_at_fermi_level_per_eV_per_atom": 0.67, "unenhanced_sommerfeld_coefficient_mJ_per_K2_per_mol_of_atoms": 1.57, "density_g_per_cm3": 10.81, "volume_Å3_per_atom": 13.7, "magnetic_order": "none", "dimensions_of_bonding": 3, "is_polar": false, "nearest_neighbours_Å": {"Ru–B": 2.06, "Nb–Ru": 2.79}, "neighbours": {"Nb": "12 Ru at 2.79 Å [cuboctahedron]", "Ru": "1 B at 2.06 Å, 8 Ru (4 at 2.68 and 4 at 2.91 Å) and 4 Nb at 2.79 Å", "B": "6 Ru at 2.06 Å [BRu₆ octahedron]"}, "shortest_distances_of_other_pairs_Å": {"Nb–Nb": 3.95}, "lowest_mixture_of_other_formulas": [{"formula": "Nb3Ru5B2", "space_group": "P4/mbm", "share_of_atoms": 0.556, "formation_energy_eV_per_atom": -0.517, "structure_is_from": "the Materials Project"}, {"formula": "Ru", "share_of_atoms": 0.296}, {"formula": "Nb3Ru5", "space_group": "Pbam", "share_of_atoms": 0.148, "formation_energy_eV_per_atom": -0.292, "structure_is_from": "our own calculations"}], "energy_above_that_mixture_meV_per_atom": 6}, "notes_on_the_results": {"notes": ["The relaxed crystal is itself among the listed phases, one from OQMD.", "No lower state came from starting with parallel or opposed spins."]}, "run_times": {"relaxation_and_ground_state": ["The learned potential PET-MAD, first guess at the structure, which DFT may not use (9 atoms): 17 s on 4 vCPUs (Intel Xeon).", "r²SCAN single point, 10 runs (9 atoms): from 3 s (7×7×7 k-mesh, light settings) to 11 s (7×7×7 k-mesh, spin-polarised, light settings) on 4 vCPUs (AMD EPYC), summing to 55 s.", "r²SCAN single point, 3 runs (18 atoms, spin-polarised, light settings): from 10 s to 18 s (both of those: 256 k-points) on 16 vCPUs (Intel Xeon), summing to 44 s.", "r²SCAN relaxation (9 atoms, 7×7×7 k-mesh, 4 steps): 5 s on 4 vCPUs (AMD EPYC).", "r²SCAN single point with band energies (9 atoms, 7×7×7 k-mesh, bands at 72 k-points): 7 s on 4 vCPUs (AMD EPYC).", "Together these used 17 vCPU-minutes."]}}